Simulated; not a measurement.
{"formula": "Pd3As2S8", "space_group": "P-3m1", "property": "infrared spectrum", "method": {"name": "r²SCAN+rVV10, from the harmonic vibrations at Γ and the Born charges, with the response to a field in r²SCAN", "program": "dft", "known_error": "In our tests of r²SCAN on 200 measured infrared and Raman lines of 41 crystals, half of the frequencies were within 1.6% and nine in ten within 7%, soft ones worst, but no intensity was compared with a measurement."}, "notes": ["By symmetry, the optical modes are 4A1g + 5Eg, seen in Raman spectra alone; 5A2u + 7Eu, seen in infrared spectra alone; and 2A1u + A2g, seen in neither.", "Only a few kinds of bond are examined in naming a mode's motion, so it may also stretch others.", "The lines are at their harmonic, transverse frequencies. Stability away from Γ wasn't calculated. Intensities are areas, averaged over directions and for a mole of the formula as it's written. A relative one has the largest as 100, and is null where symmetry forbids the line. Brackets give the direction of the field that is absorbed. Only the main shares of the kinetic energy are given.", "The remaining notes are on the crystal's structure and ground state.", "The gap in r²SCAN+rVV10 is typically 20 to 30% too narrow, by our tests."], "structure": {"cell": {"a": 6.901, "c": 7.436}, "sites": [["Pd", "3e", 0.5, 0, 0], ["As", "2d", "1/3", "2/3", 0.3429], ["S", "2d", "1/3", "2/3", 0.6177], ["S", "6i", 0.1751, 0.8249, 0.1769]], "relaxed_in": "r²SCAN+rVV10", "starting_structure": "a calculated one from the Open Quantum Materials Database"}, "values": {"infrared_active_lines": 12, "strongest_line_cm-1": 515, "its_intensity_km_per_mol": 1018, "total_intensity_km_per_mol": 1643, "highest_polar_longitudinal_frequency_cm-1": 536, "lines": [{"frequency_cm-1": 72, "symmetry": "Eu (⊥ c)", "relative_intensity": 0, "raman_active": false, "kinetic_energy": "S 64%, Pd 32%"}, {"frequency_cm-1": 82, "symmetry": "Eg", "relative_intensity": null, "raman_active": true, "kinetic_energy": "S 68%, As 32%", "motion": "shifts AsS₄ groups"}, {"frequency_cm-1": 86, "symmetry": "A1u", "relative_intensity": null, "raman_active": false, "kinetic_energy": "Pd 64%, S 36%"}, {"frequency_cm-1": 107, "symmetry": "Eu (⊥ c)", "relative_intensity": 2, "raman_active": false, "kinetic_energy": "Pd 61%, S 32%"}, {"frequency_cm-1": 123, "symmetry": "A2u (∥ c)", "relative_intensity": 3, "raman_active": false, "kinetic_energy": "Pd 79%"}, {"frequency_cm-1": 137, "symmetry": "Eu (⊥ c)", "relative_intensity": 0, "raman_active": false, "kinetic_energy": "Pd 58%, S 39%"}, {"frequency_cm-1": 140, "symmetry": "Eg", "relative_intensity": null, "raman_active": true, "kinetic_energy": "S 63%, As 37%", "motion": "bends AsS₄ groups"}, {"frequency_cm-1": 153, "symmetry": "A1g", "relative_intensity": null, "raman_active": true, "kinetic_energy": "As 61%, S 39%", "motion": "shifts AsS₄ groups"}, {"frequency_cm-1": 182, "symmetry": "Eu (⊥ c)", "relative_intensity": 13, "raman_active": false, "kinetic_energy": "As 45%, S 29%, Pd 26%", "motion": "bends AsS₄ groups"}, {"frequency_cm-1": 205, "symmetry": "A2u (∥ c)", "relative_intensity": 18, "raman_active": false, "kinetic_energy": "S 42%, As 30%, Pd 28%", "motion": "bends AsS₄ groups"}, {"frequency_cm-1": 255, "symmetry": "Eg", "relative_intensity": null, "raman_active": true, "kinetic_energy": "S 100%", "motion": "stretches Pd–S"}, {"frequency_cm-1": 266, "symmetry": "A2g", "relative_intensity": null, "raman_active": false, "kinetic_energy": "S 100%", "motion": "turns AsS₄ groups"}, {"frequency_cm-1": 278, "symmetry": "Eu (⊥ c)", "relative_intensity": 5, "raman_active": false, "kinetic_energy": "S 57%, Pd 43%", "motion": "stretches Pd–S"}, {"frequency_cm-1": 283, "symmetry": "A2u (∥ c)", "relative_intensity": 9, "raman_active": false, "kinetic_energy": "S 51%, Pd 48%", "motion": "stretches Pd–S"}, {"frequency_cm-1": 293, "symmetry": "A1g", "relative_intensity": null, "raman_active": true, "kinetic_energy": "S 97%", "motion": "bends AsS₄ groups"}, {"frequency_cm-1": 300, "symmetry": "Eg", "relative_intensity": null, "raman_active": true, "kinetic_energy": "S 96%", "motion": "bends AsS₄ groups"}, {"frequency_cm-1": 306, "symmetry": "Eu (⊥ c)", "relative_intensity": 3, "raman_active": false, "kinetic_energy": "S 69%, Pd 30%", "motion": "stretches Pd–S"}, {"frequency_cm-1": 315, "symmetry": "A1u", "relative_intensity": null, "raman_active": false, "kinetic_energy": "S 64%, Pd 36%", "motion": "turns AsS₄ groups"}, {"frequency_cm-1": 362, "symmetry": "Eg", "relative_intensity": null, "raman_active": true, "kinetic_energy": "S 74%, As 26%", "motion": "stretches As–S antisymmetrically"}, {"frequency_cm-1": 380, "symmetry": "A2u (∥ c)", "relative_intensity": 0, "raman_active": false, "kinetic_energy": "S 99%", "motion": "stretches As–S symmetrically"}, {"frequency_cm-1": 380, "symmetry": "A1g", "relative_intensity": null, "raman_active": true, "kinetic_energy": "S 99%", "motion": "stretches As–S symmetrically"}, {"frequency_cm-1": 385, "symmetry": "Eu (⊥ c)", "relative_intensity": 7, "raman_active": false, "kinetic_energy": "S 74%, As 19%", "motion": "stretches As–S antisymmetrically"}, {"frequency_cm-1": 515, "symmetry": "A1g", "relative_intensity": null, "raman_active": true, "kinetic_energy": "S 64%, As 36%", "motion": "stretches As–S antisymmetrically"}, {"frequency_cm-1": 515, "symmetry": "A2u (∥ c)", "relative_intensity": 100, "raman_active": false, "kinetic_energy": "S 65%, As 35%", "motion": "stretches As–S antisymmetrically"}]}, "ground_state": {"method": "r²SCAN+rVV10", "program": "dft", "energy_above_hull_meV_per_atom": 91, "magnetic_order": "none"}, "notes_on_the_results": {"notes": ["The Born charges, as means over directions and each element's atoms, are 0.06 for Pd, 2.92 for As and −0.75 for S. A line's dipole needn't follow from the mean Born charges, since their principal values run from −0.21 to 0.35 for Pd, from 1.68 to 5.41 for As and from −2.61 to −0.14 for S."]}, "run_times": {"this_property": ["r²SCAN+rVV10 finite-difference Γ-point phonons with their ground state (13 atoms, 5×5×5 k-mesh): 96 s on 16 vCPUs (Intel Xeon).", "r²SCAN DFPT permittivity and Born charges with their ground state (13 atoms, 5×5×5 k-mesh, further k-points of its own for the field's response): 38 s on 16 vCPUs (AMD EPYC).", "Together these used 36 vCPU-minutes."]}}